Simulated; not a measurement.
{"series": "Selective deposition: a molecule's loss from a layer of C₆H₆ [benzene] on bare W(110), by each co-reactant", "what_changes": "the co-reactant", "about": "These values are gathered from the members' own records, and the series may have further members that aren't given here. A pair of members is compared in the methods that have both. The methods disagree on it if two put it in opposite orders, each by more than any stated margin, and it's otherwise too close to tell if one is within that margin. Signs are counted likewise. A percentage is null where the mean size is within the margin. Agreement between methods doesn't show that they're right.", "quantities": [{"quantity": "the energy of the fastest reaction's top, from the reactants, in eV", "methods_and_checks": ["Each member is the first loss from one small, full layer, of a molecule from its better-held half (or of the nearest pairs, for a disulfide). A molecule's going back as it came is left out of the losses by heat. Which sorts were searched depends on what lies near those molecules, such as a proton of the face's, so a difference between members may be their packings' doing. A lower path, or another reaction altogether, may exist. Plane-wave PAW DFT on slabs in the DFT code. Learned potentials proposed the structures, r²SCAN+rVV10 converged them, and any other method is a single point on those. Energies have no zero-point terms. The fastest of the searched reactions is taken for each member, by transition-state theory at 250 °C and 10 Pa, so its sort can change along the series. No rate can exceed the gas's collisions with a site. A star marks what is bound to the surface, and an amorphous face is one small patch, whose sites may not be typical. A product can fall back until its by-product leaves, or until a further step uses it up, which is assumed to take a second. An H atom that splits off an arriving molecule on a metal is assumed not to return. This method's transition states missed our check against measurements: r²SCAN+rVV10 put 18 of 19, mostly of small molecules on silicon and metals, lower against the gas than experiments do, and was off by 0.38 eV on average (76% of their mean size, or 3.7 decades in a rate at 250 °C), and rev-vdW-DF2 by 0.30 eV (59%). A second check judged r²SCAN+rVV10's mean errors by pass marks that we fixed beforehand. Its measurements are mostly of small molecules, and its desorptions mostly of weakly bound ones, near 200 K. The 55 free-energy barriers to desorption from metals were 22% off, mostly too high, which passes, but is no better than guessing one value for all (rev-vdW-DF2 was 30% off, mostly too low, and misses). Without Au and Ag r²SCAN+rVV10's error is 32%, which would miss. The 31 on bare oxides and graphite were 18% off, which passes (rev-vdW-DF2 was 29% off, and misses). The 20 prefactors of desorption were 1.5 decades off, mostly too high, which only just passes, but is no better than guessing one value for all. The 16 free-energy barriers to a first reaction on metals were 26% off, mostly too low, which misses (rev-vdW-DF2 was 26% off, mostly too low, and misses). The 14 free-energy barriers to a layer's decomposition on metals were 51% off, mostly too high, which misses, and is no better than guessing one value for all (rev-vdW-DF2 was 50% off, and misses). The worst was four times too high, in a perfect layer that left its fragments no free site, and 3 more layers gave no value. The 10 chances that a precursor reacts at a collision were 4.2 decades off, too high in 8, which misses, and is no better than guessing one value for all (rev-vdW-DF2 was 4.0 decades off, too high in 8, and misses). About half of those references are our estimates from the dose that saturates a face, whereas the calculation is for its best site. The 12 chances that H₂ or CH₄ reacts at a collision with a metal were 1.6 decades off, too high in 12, which passes (rev-vdW-DF2 was 1.0 decades off, too high in 10, and passes). The 43 full layers' densities were 27% off, which misses. On metals the outcome was right for 42 of 43 molecules that react on heating, and 18 of 27 that leave whole, which misses. Another 5 of its slowest cases hadn't ended. No rate was checked for a precursor of Mo, Ru or Hf, on a native oxide, or for any precursor on a layer. These are calculated steps on ideal slabs, and no forecast of whether or where a film grows, even where the methods agree. A rule that we built on such steps called 22 of 50 published cases of selective deposition rightly (44%), where always saying “no selectivity” gets 25."], "members": [{"member": "H₂ [hydrogen]", "note": "C₆H₅* + H₂ → C₆H₆ + H*. Its saddle is very loose, or another motion's. In r²SCAN+rVV10 its products lie 0.90 eV above that top, which can matter more to its rate. Its cell is the wider one. The layer is crowded, in that its weakest molecule gains 0.5 eV less than a lone one in r²SCAN+rVV10. Any one molecule's loss can relieve that, so a fast loss may only thin the layer.", "r²SCAN+rVV10": 0.43, "rev-vdW-DF2": 0.47, "optB88-vdW": 0.48}, {"member": "H₂O [water]", "note": "C₆H₅* + H₂O → C₆H₆ + OH*. In r²SCAN+rVV10 its products lie 0.87 eV above that top, which can matter more to its rate. Its cell is the wider one. The face has rearranged under the bound molecule, in that 5 of its W–C bonds parted. The binding includes that, and no barrier to it was searched for. The layer is crowded, in that its weakest molecule gains 0.5 eV less than a lone one in r²SCAN+rVV10. Any one molecule's loss can relieve that, so a fast loss may only thin the layer. ", "r²SCAN+rVV10": -0.29, "rev-vdW-DF2": -0.19, "optB88-vdW": -0.15}], "agreement": {"margin": 0.03, "all methods": {"on_each_member's_sign": {"agree": 2, "disagree": 0}, "on_each_pair's_order": {"agree": 1, "disagree": 0}}, "rev-vdW-DF2 against r²SCAN+rVV10": {"on_each_member's_sign": {"agree": 2, "disagree": 0}, "on_each_pair's_order": {"agree": 1, "disagree": 0}, "mean_difference": 0.07, "mean_absolute_difference_as_percent_of_the_mean_size": 19.4, "mean_absolute_difference_in_changes_between_members_as_percent_of_their_mean_size": 8.3}, "optB88-vdW against r²SCAN+rVV10": {"on_each_member's_sign": {"agree": 2, "disagree": 0}, "on_each_pair's_order": {"agree": 1, "disagree": 0}, "mean_difference": 0.095, "mean_absolute_difference_as_percent_of_the_mean_size": 26.4, "mean_absolute_difference_in_changes_between_members_as_percent_of_their_mean_size": 12.5}}}, {"quantity": "the fastest reaction's barrier from the bound molecule, in eV", "methods_and_checks": ["Each member is the first loss from one small, full layer, of a molecule from its better-held half (or of the nearest pairs, for a disulfide). A molecule's going back as it came is left out of the losses by heat. Which sorts were searched depends on what lies near those molecules, such as a proton of the face's, so a difference between members may be their packings' doing. A lower path, or another reaction altogether, may exist. Plane-wave PAW DFT on slabs in the DFT code. Learned potentials proposed the structures, r²SCAN+rVV10 converged them, and any other method is a single point on those. Energies have no zero-point terms. The fastest of the searched reactions is taken for each member, by transition-state theory at 250 °C and 10 Pa, so its sort can change along the series. No rate can exceed the gas's collisions with a site. A star marks what is bound to the surface, and an amorphous face is one small patch, whose sites may not be typical. A product can fall back until its by-product leaves, or until a further step uses it up, which is assumed to take a second. An H atom that splits off an arriving molecule on a metal is assumed not to return. This method's transition states missed our check against measurements: r²SCAN+rVV10 put 18 of 19, mostly of small molecules on silicon and metals, lower against the gas than experiments do, and was off by 0.38 eV on average (76% of their mean size, or 3.7 decades in a rate at 250 °C), and rev-vdW-DF2 by 0.30 eV (59%). A second check judged r²SCAN+rVV10's mean errors by pass marks that we fixed beforehand. Its measurements are mostly of small molecules, and its desorptions mostly of weakly bound ones, near 200 K. The 55 free-energy barriers to desorption from metals were 22% off, mostly too high, which passes, but is no better than guessing one value for all (rev-vdW-DF2 was 30% off, mostly too low, and misses). Without Au and Ag r²SCAN+rVV10's error is 32%, which would miss. The 31 on bare oxides and graphite were 18% off, which passes (rev-vdW-DF2 was 29% off, and misses). The 20 prefactors of desorption were 1.5 decades off, mostly too high, which only just passes, but is no better than guessing one value for all. The 16 free-energy barriers to a first reaction on metals were 26% off, mostly too low, which misses (rev-vdW-DF2 was 26% off, mostly too low, and misses). The 14 free-energy barriers to a layer's decomposition on metals were 51% off, mostly too high, which misses, and is no better than guessing one value for all (rev-vdW-DF2 was 50% off, and misses). The worst was four times too high, in a perfect layer that left its fragments no free site, and 3 more layers gave no value. The 10 chances that a precursor reacts at a collision were 4.2 decades off, too high in 8, which misses, and is no better than guessing one value for all (rev-vdW-DF2 was 4.0 decades off, too high in 8, and misses). About half of those references are our estimates from the dose that saturates a face, whereas the calculation is for its best site. The 12 chances that H₂ or CH₄ reacts at a collision with a metal were 1.6 decades off, too high in 12, which passes (rev-vdW-DF2 was 1.0 decades off, too high in 10, and passes). The 43 full layers' densities were 27% off, which misses. On metals the outcome was right for 42 of 43 molecules that react on heating, and 18 of 27 that leave whole, which misses. Another 5 of its slowest cases hadn't ended. No rate was checked for a precursor of Mo, Ru or Hf, on a native oxide, or for any precursor on a layer. These are calculated steps on ideal slabs, and no forecast of whether or where a film grows, even where the methods agree. A rule that we built on such steps called 22 of 50 published cases of selective deposition rightly (44%), where always saying “no selectivity” gets 25."], "members": [{"member": "H₂ [hydrogen]", "note": "C₆H₅* + H₂ → C₆H₆ + H*. Its saddle is very loose, or another motion's. In r²SCAN+rVV10 its products lie 0.90 eV above that top, which can matter more to its rate. Its cell is the wider one. The layer is crowded, in that its weakest molecule gains 0.5 eV less than a lone one in r²SCAN+rVV10. Any one molecule's loss can relieve that, so a fast loss may only thin the layer.", "r²SCAN+rVV10": 0.51, "rev-vdW-DF2": 0.55, "optB88-vdW": 0.57}, {"member": "H₂O [water]", "note": "C₆H₅* + H₂O → C₆H₆ + OH*. In r²SCAN+rVV10 its products lie 0.87 eV above that top, which can matter more to its rate. Its cell is the wider one. The face has rearranged under the bound molecule, in that 5 of its W–C bonds parted. The binding includes that, and no barrier to it was searched for. The layer is crowded, in that its weakest molecule gains 0.5 eV less than a lone one in r²SCAN+rVV10. Any one molecule's loss can relieve that, so a fast loss may only thin the layer. ", "r²SCAN+rVV10": 0.1, "rev-vdW-DF2": 0.1, "optB88-vdW": 0.11}], "agreement": {"margin": 0.03, "all methods": {"on_each_member's_sign": {"agree": 2, "disagree": 0}, "on_each_pair's_order": {"agree": 1, "disagree": 0}}, "rev-vdW-DF2 against r²SCAN+rVV10": {"on_each_member's_sign": {"agree": 2, "disagree": 0}, "on_each_pair's_order": {"agree": 1, "disagree": 0}, "mean_difference": 0.02, "mean_absolute_difference_as_percent_of_the_mean_size": 6.6, "mean_absolute_difference_in_changes_between_members_as_percent_of_their_mean_size": 9.8}, "optB88-vdW against r²SCAN+rVV10": {"on_each_member's_sign": {"agree": 2, "disagree": 0}, "on_each_pair's_order": {"agree": 1, "disagree": 0}, "mean_difference": 0.035, "mean_absolute_difference_as_percent_of_the_mean_size": 11.5, "mean_absolute_difference_in_changes_between_members_as_percent_of_their_mean_size": 12.2}}}, {"quantity": "the fastest reaction's effective free-energy barrier G at 250 °C and 10 Pa, in eV, such that its rate for a site is (kT/h) exp(−G/kT)", "methods_and_checks": ["Each member is the first loss from one small, full layer, of a molecule from its better-held half (or of the nearest pairs, for a disulfide). A molecule's going back as it came is left out of the losses by heat. Which sorts were searched depends on what lies near those molecules, such as a proton of the face's, so a difference between members may be their packings' doing. A lower path, or another reaction altogether, may exist. Plane-wave PAW DFT on slabs in the DFT code. Learned potentials proposed the structures, r²SCAN+rVV10 converged them, and any other method is a single point on those. Energies have no zero-point terms. The fastest of the searched reactions is taken for each member, by transition-state theory at 250 °C and 10 Pa, so its sort can change along the series. No rate can exceed the gas's collisions with a site. A star marks what is bound to the surface, and an amorphous face is one small patch, whose sites may not be typical. A product can fall back until its by-product leaves, or until a further step uses it up, which is assumed to take a second. An H atom that splits off an arriving molecule on a metal is assumed not to return. This method's transition states missed our check against measurements: r²SCAN+rVV10 put 18 of 19, mostly of small molecules on silicon and metals, lower against the gas than experiments do, and was off by 0.38 eV on average (76% of their mean size, or 3.7 decades in a rate at 250 °C), and rev-vdW-DF2 by 0.30 eV (59%). A second check judged r²SCAN+rVV10's mean errors by pass marks that we fixed beforehand. Its measurements are mostly of small molecules, and its desorptions mostly of weakly bound ones, near 200 K. The 55 free-energy barriers to desorption from metals were 22% off, mostly too high, which passes, but is no better than guessing one value for all (rev-vdW-DF2 was 30% off, mostly too low, and misses). Without Au and Ag r²SCAN+rVV10's error is 32%, which would miss. The 31 on bare oxides and graphite were 18% off, which passes (rev-vdW-DF2 was 29% off, and misses). The 20 prefactors of desorption were 1.5 decades off, mostly too high, which only just passes, but is no better than guessing one value for all. The 16 free-energy barriers to a first reaction on metals were 26% off, mostly too low, which misses (rev-vdW-DF2 was 26% off, mostly too low, and misses). The 14 free-energy barriers to a layer's decomposition on metals were 51% off, mostly too high, which misses, and is no better than guessing one value for all (rev-vdW-DF2 was 50% off, and misses). The worst was four times too high, in a perfect layer that left its fragments no free site, and 3 more layers gave no value. The 10 chances that a precursor reacts at a collision were 4.2 decades off, too high in 8, which misses, and is no better than guessing one value for all (rev-vdW-DF2 was 4.0 decades off, too high in 8, and misses). About half of those references are our estimates from the dose that saturates a face, whereas the calculation is for its best site. The 12 chances that H₂ or CH₄ reacts at a collision with a metal were 1.6 decades off, too high in 12, which passes (rev-vdW-DF2 was 1.0 decades off, too high in 10, and passes). The 43 full layers' densities were 27% off, which misses. On metals the outcome was right for 42 of 43 molecules that react on heating, and 18 of 27 that leave whole, which misses. Another 5 of its slowest cases hadn't ended. No rate was checked for a precursor of Mo, Ru or Hf, on a native oxide, or for any precursor on a layer. These are calculated steps on ideal slabs, and no forecast of whether or where a film grows, even where the methods agree. A rule that we built on such steps called 22 of 50 published cases of selective deposition rightly (44%), where always saying “no selectivity” gets 25."], "members": [{"member": "H₂ [hydrogen]", "note": "C₆H₅* + H₂ → C₆H₆ + H*. Its saddle is very loose, or another motion's. In r²SCAN+rVV10 its products lie 0.90 eV above that top, which can matter more to its rate. In r²SCAN+rVV10 that rate is 10^-8.3 s⁻¹. Its cell is the wider one. The layer is crowded, in that its weakest molecule gains 0.5 eV less than a lone one in r²SCAN+rVV10. Any one molecule's loss can relieve that, so a fast loss may only thin the layer.", "r²SCAN+rVV10": 2.21, "rev-vdW-DF2": 1.97, "optB88-vdW": 1.83}, {"member": "H₂O [water]", "note": "C₆H₅* + H₂O → C₆H₆ + OH*. In r²SCAN+rVV10 its products lie 0.87 eV above that top, which can matter more to its rate. In r²SCAN+rVV10 that rate is 10^-1.3 s⁻¹. Its cell is the wider one. The face has rearranged under the bound molecule, in that 5 of its W–C bonds parted. The binding includes that, and no barrier to it was searched for. The layer is crowded, in that its weakest molecule gains 0.5 eV less than a lone one in r²SCAN+rVV10. Any one molecule's loss can relieve that, so a fast loss may only thin the layer. ", "r²SCAN+rVV10": 1.48, "rev-vdW-DF2": 1.25, "optB88-vdW": 1.13}], "agreement": {"margin": 0.05, "all methods": {"on_each_member's_sign": {"agree": 2, "disagree": 0}, "on_each_pair's_order": {"agree": 1, "disagree": 0}}, "rev-vdW-DF2 against r²SCAN+rVV10": {"on_each_member's_sign": {"agree": 2, "disagree": 0}, "on_each_pair's_order": {"agree": 1, "disagree": 0}, "mean_difference": -0.235, "mean_absolute_difference_as_percent_of_the_mean_size": 12.7, "mean_absolute_difference_in_changes_between_members_as_percent_of_their_mean_size": 1.4}, "optB88-vdW against r²SCAN+rVV10": {"on_each_member's_sign": {"agree": 2, "disagree": 0}, "on_each_pair's_order": {"agree": 1, "disagree": 0}, "mean_difference": -0.365, "mean_absolute_difference_as_percent_of_the_mean_size": 19.8, "mean_absolute_difference_in_changes_between_members_as_percent_of_their_mean_size": 4.1}}}]}